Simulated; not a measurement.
{"formula": "LaCoIn2Te", "space_group": "P4/mmm", "property": "optical response and colour of a metal", "method": {"name": "r²SCAN+rVV10", "program": "dft", "known_error": "In our tests on 21 metals, its reflectance near 633 nm missed the measured one by 4 percentage points in the median, but by 19 to 28 in copper, TiN and AuAl₂, and in an earlier test by 38 in VN."}, "notes": ["The spectrum is that of independent particles, without local fields or spin–orbit coupling. The free electrons' damping isn't calculated, but taken as 0.1 eV. The transitions between bands are smeared by 0.1 eV, and their lifetimes, which would smooth peaks and dips, are left out.", "A reflectance is a flat surface's at normal incidence, and the colour is that of its mirror reflection in daylight. They and ε are means over polarisations. The film is free-standing and has that mean ε, and the sunlight is AM1.5G. The sphere is far smaller than the wavelength, and a value for a range is a mean over photon energy.", "r²SCAN+rVV10 misplaces the f levels of La, so the transitions from or to them are unreliable.", "The lowest plasmon is taken as the first energy at which ε₁ rises through zero with an ε₂ under 2, or under 5 if that zero is sharp. The strongest peak of energy loss can lie far higher. Over 8 eV ε₁ often grazes zero, so the plasmon can be many eV wide, and another zero could have counted. Its energy hasn't been tested against measurement.", "The remaining notes are on the crystal's structure and ground state.", "r²SCAN puts the magnetic metals Cr, Fe and Co too low in energy beside many of their compounds, so this crystal's energy above the hull may be too high."], "structure": {"cell": {"a": 4.969, "c": 5.098}, "sites": [["La", "1a", 0, 0, 0], ["Co", "1b", 0, 0, 0.5], ["In", "2e", 0, 0.5, 0.5], ["Te", "1c", 0.5, 0.5, 0]], "relaxed_in": "r²SCAN+rVV10", "starting_structure": "a calculated one from the Alexandria database"}, "values": {"unscreened_plasma_energy_of_free_electrons_eV": 2.5, "least_unscreened_plasma_energy_over_polarisations_eV": 2.24, "polarisation_of_plasmon_and_onset": "across c", "lowest_plasmon_eV": 11.89, "interband_onset_eV": null, "reflectance_percent": {"450 nm": 49, "550 nm": 44, "633 nm": 45, "650 nm": 46}, "permittivity_at_633_nm": {"ε1": 14, "ε2": 13}, "interband_ε2": {"0.5 eV": 8.4, "0.75 eV": 6.3, "1 eV": 6.3, "1.25 eV": 8.0, "1.5 eV": 13, "2 eV": 13, "3 eV": 23, "5 eV": 10}, "colour_CIELAB": {"L*": 73, "a*": 1, "b*": -5, "C*": 5}, "sunlight_absorbed_by_an_opaque_piece_percent": 57, "daylight_through_a_10_nm_film_percent": 27, "width_of_hyperbolic_range_eV": 0.0, "absorption_of_a_small_sphere_in_water_um2_per_um3": {"400 to 700 nm": 7.7, "700 to 1350 nm": 2.3}, "mean_interband_ε2_from_800_to_2500_nm": 7.9}, "ground_state": {"method": "r²SCAN+rVV10", "program": "dft", "energy_above_hull_meV_per_atom": 148, "magnetic_order": "none"}, "notes_on_the_results": {"notes": ["The free electrons' plasma energy is 2.50 eV (2.6 across c and 2.2 along c). The plasmon is given for light polarised across c, where the crystal conducts best. That polarisation's ε₁ first rises through zero at 0.66 eV, but with an ε₂ of 5.0 that is too damped to count as a plasmon. The lowest zero that is sharp, or has little loss, is the plasmon at 11.89 eV.", "Up to 8 eV, the mean ε₂ of the transitions between bands has local peaks of 8.3 at 0.5 eV and 24 at 2.9 eV. For light polarised across c, the ε₂ of the transitions between bands is already over 1 at 0.3 eV, the lowest energy that is looked at, so no onset is given. A clear window, in which it stays under 1 just above the plasmon, is looked for only where the plasmon lies under 5 eV.", "At 633 nm, depending on the polarisation, it reflects 43% across c and 48% along c, a contrast of 4 points by the unrounded values.", "Between 0.5 and 5 eV, a small sphere of it in water absorbs with its most prominent peak at 0.62 eV, where its cross-section for each volume is 8.0 μm² per μm³ and ε is −2.1 + 5.7i for the polarisation that absorbs most. By 5 eV that cross-section has risen further, to 52. The sphere's plasmon needs ε₁ near −3.5 and a small ε₂.", "From 3.00 eV to 3.36 eV, ε₁ is negative for one polarisation and positive for another, and that is the widest of several such stretches. But to count as hyperbolic it has to be larger in size than ε₂ in both, and no such range is 0.05 eV wide. Within that stretch it comes nearest at 3.18 eV, where ε is 5.2 + 22i across c and −5.2 + 23i along c."]}, "run_times": {"this_property": ["r²SCAN+rVV10 single point with independent-particle optics (5 atoms, 432 k-points, 90 bands, k·p interpolation between the k-points): 56 s on 4 vCPUs (AMD EPYC)."]}}